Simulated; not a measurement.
{"formula": "Gd2Mn3Cu9P7", "space_group": "P-6", "property": "orbital make-up of the electronic states", "method": {"name": "r²SCAN, with Löwdin's projections of the states", "program": "our DFT code", "known_error": "In our tests on 61 crystals, our DFT code and VASP agreed within 0.05 eV on a centre and 1 point on a share nine times in ten, but another choice of orbitals often changes a share by 10 to 60% of itself, and typically moves a centre by 0.1 eV, or by 0.3 for an early metal's d and 0.7 for a metal's p."}, "notes": ["Our DFT code projects the states on free atoms' orbitals, made orthogonal by Löwdin's method, and our own script averages over energy, so counts and shares are approximate.", "A shell's centre is the mean energy of the middle 80% of its filled states, over all its element's atoms, and its marks are the means around their 10% and 90% points. Its count includes its share of the bonds, so a formally empty shell has one too.", "r²SCAN puts Gd's filled 4f states about 3 eV too high, and its empty ones too low.", "Energies are from the Fermi level, and states are counted down to −12 eV, or −17 for Gd 5d and P 3p. A shell may have gaps between its marks, so its centre is a mean and needn't be a level. Weight in a distant band can pull a mark far out, and the centre too.", "Densities of states are of both spins, and are converged to about 5%, except beside narrow peaks and in dips. Those at the Fermi level are averaged over about 0.1 eV, so beside a steep edge they take in its tail.", "The rest of the states lies in shells that aren't named, such as most elements' outer s, or in no orbital, as between the atoms. Most metals' empty p shells aren't projected on, so their neighbours' counts and shares take in part of that weight.", "The d shell of Gd is wide enough to take in part of the neighbours' states, so its weight in the filled states and at the Fermi level can be too high.", "These states are calculated without spin–orbit coupling, which would split Gd 4f.", "The remaining notes are on the crystal's structure and ground state.", "r²SCAN can give a metal moments that are too large, or that the real one lacks, and can choose the wrong order."], "caution": "The crystal's structure or ground state is in some doubt; see the notes after the results.", "structure": {"cell": {"a": 9.539, "c": 3.792}, "sites": [["Gd", "1a", 0, 0, 0], ["Gd", "1d", "1/3", "2/3", 0.5], ["Mn", "3j", 0.4466, 0.206, 0], ["Cu", "3j", 0.0948, 0.7203, 0], ["Cu", "3k", 0.0435, 0.2854, 0.5], ["Cu", "3k", 0.5015, 0.4497, 0.5], ["P", "1f", "2/3", "1/3", 0.5], ["P", "3j", 0.082, 0.4582, 0], ["P", "3k", 0.2473, 0.2078, 0.5]], "relaxed_in": "r²SCAN", "starting_structure": "a measured one from the Crystallography Open Database"}, "values": {"filled_shells": {"Gd 5d": {"electrons_per_atom": 2.3, "centre_eV": null, "lower_mark_eV": null, "upper_mark_eV": -1.1}, "Gd 4f": {"electrons_per_atom": 7.1, "centre_eV": -5.62, "lower_mark_eV": -5.8, "upper_mark_eV": -5.4}, "Mn 3d": {"electrons_per_atom": 5.6, "centre_eV": -3.54, "lower_mark_eV": -5.5, "upper_mark_eV": -1.5}, "Cu 3d": {"electrons_per_atom": 9.7, "centre_eV": -3.92, "lower_mark_eV": -5.5, "upper_mark_eV": -2.5}, "P 3p": {"electrons_per_atom": 4.2, "centre_eV": -4.66, "lower_mark_eV": -7.2, "upper_mark_eV": -1.2}}, "states_at_the_fermi_level_per_eV_per_atom": 0.084, "mean_states_per_eV_per_atom_in_ranges_from_the_fermi_level": {"−1.5 to 0 eV": 0.31, "−0.3 to 0 eV": 0.11, "0 to 0.3 eV": 0.13, "0 to 1.5 eV": 0.67}, "shares_at_the_fermi_level_percent": {"P 3p": 37, "Mn 3d": 18, "Cu 3d": 17, "Gd 5d": 15, "Gd 4f": 3, "the rest": 10}, "states_at_the_fermi_level_per_eV_per_atom_of_its_element": {"Gd 5d": 0.14, "Gd 4f": 0.024, "Mn 3d": 0.1, "Cu 3d": 0.034, "P 3p": 0.092}}, "ground_state": {"method": "r²SCAN", "program": "our DFT code", "energy_above_hull_meV_per_atom": 0, "magnetic_order": "ferrimagnetic", "kind_of_order_is_decided_in_this_method": false}, "notes_on_the_results": {"notes": ["Part of Gd 5d lies far down, among the s bands, which pull its lower mark down to −10.5 eV, and can pull its centre too, which comes out at −4.17 eV, so neither is given as a value.", "Within 1.5 eV of the Fermi level the density of states, per eV and atom and averaged over about 0.1 eV, is highest (2.13) at +1.40 eV. Within 1.5 eV of the Fermi level it is lowest (0.082) at +0.05 eV.", "The remaining notes are on the crystal's structure and ground state.", "The magnetic order is undecided, since the lowest states are too close to rank with confidence.", "A non-collinear magnetic order, of which none was calculated, is likely to be lower.", "In its magnetic order, a distortion shifts atoms by up to 0.04 Å, which is averaged out in the structure that is given."]}, "run_times": {"this_property": ["Our DFT code, r²SCAN single point with density of states (21 atoms, 225 k-points, 1,088-point k-mesh for the density of states, spin-polarised): 12 min on 16 vCPUs (AMD EPYC)."]}}